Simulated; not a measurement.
{"fragment": "RuF3", "formula": "RuF3", "covered_by": "C*, 8 in the cell, or 7.4 a nm²", "face": "RuAl(100)", "about": "Part of a network of reactions for the thermal atomic layer deposition of RuAl on itself. The slab was cut from the crystal at rev-vdW-DF2's lattice (a = 2.993 Å), and is 8.8 Å thick, with its lowest 57% of atoms held and Al outermost. In rev-vdW-DF2 it had the lowest surface energy of 8 endings of 5 low-index faces that aren't polar, each in its smallest cell, at chemical potentials midway between those of the film's equilibria with its two neighbouring solids. In rev-vdW-DF2's tests of this slab with Cl, CO and an adatom, a finer k-mesh than the energies' moved an energy of adsorption by up to 0.02 eV (0.9%), a wider cell (where the site was the same) by 0.02 eV (0.9%), and more held layers by 0.02 eV (1.2%), where the percentages are of those energies' mean size.", "method": "Plane-wave PAW DFT in our DFT code. rev-vdW-DF2 made the structures and vibrations, from starts that learned potentials proposed, and r²SCAN+rVV10, optB88-vdW and RPBE are single points on those structures. optB88-vdW is close kin to rev-vdW-DF2, so their agreement shows little. RPBE has no dispersion, so it binds large fragments too weakly, to the slab and to each other. A star marks what is adsorbed. Energies are electronic, with no zero-point energy unless they say so. PET-MAD ran with D3 dispersion. The slab is Al48Ru36, with its lowest 48 atoms held, in a cell of 1.07 nm² by 25 Å, with a dipole correction. Its k-mesh is 2×2 shifted for structures and 3×3 for energies, which are extrapolated from a Gaussian smearing of 0.2 eV. Each energy had a search for lower electronic states. rev-vdW-DF2's also tested for a magnet, and the other methods have spin only where it found one. In a bond or a structure the slab's atoms are marked (s) and the layer's (l), and z is from the slab's highest atom under the layer alone. Atoms count as bonded within 1.22 times the sum of their covalent radii plus 0.1 Å, and hollows of different stacking aren't told apart. Wavenumbers are with the slab held still, so by the reduced mass the stretch of a bond to one of its atoms is too low, by up to about half where that atom is much the lighter. The layer is held still too, so the stretch of a heavy atom's bond to one of its light atoms can be several times too low. The layer's copies are spectators, and whatever the equation names is added to them. Every structure has that same count, which stay whole on the slab but are arranged anew, and its energy is taken against the layer alone, as its own search arranged it, which needn't be the lowest way. What is added can squeeze the spectators into the rest of a small cell, which can cost more than on a wide face at this coverage. Only a metal atom that is added, bare or in a complex, may bond to spectators, and not if one of its ligands is their like. Any other bond to one counts as another species, and so as another step. Whether such a layer would form, or last at a process's temperature, isn't tested here.", "the_layer_alone_in_rev-vdW-DF2": {"copies_by_their_bonds": {"C to 4 Al and 1 Ru": 3, "C to 2 Al and 2 Ru": 3, "C to 3 Al and 1 Ru": 2}, "it_rebuilds_the_face": "It moves atoms of the slab by up to about 1.1 Å."}, "known_errors": ["Against 9 binding energies of H, O and small molecules on Ru, Rh and Ir, derived from measurements, the mean absolute error was 0.33 eV (29% of the mean size) in rev-vdW-DF2, 0.49 (43%) in r²SCAN+rVV10, 0.33 (29%) in optB88-vdW and 0.29 (25%) in RPBE. In rev-vdW-DF2, all of them were too strong. RPBE's error is mostly that of NH₃ and two alkanes, which it binds too weakly or not at all. In rev-vdW-DF2, 7 differences between them of over 0.2 eV (0.61 on average) were 25% off, and 100% had the right sign. So rev-vdW-DF2 missed our pass mark (0.2 eV and 25%, with differences under 50% off and 85% right in sign). Trends between faces are barely tested. No measured case had a halogen, a precursor or a large ligand, or was on Mo or a compound.", "In all 26 whole reactions that were checked against tabulated enthalpies (of metal halides, carbonyls and RuO₄), all four methods put the way from the gaseous precursor to the film too far uphill, by a mean 1.6 to 1.9 eV a molecule (47% to 57% of the mean size). Their spread doesn't show this error, and how it's shared among the steps is unknown.", "That check is of clean faces. Among spectators only two values were checked, water's binding among O on Ru and CO's barrier to burning among O on Rh (with 0.44 of a layer, against the measured 0.5), and the mean absolute error was 0.18 eV (20% of the mean size) in rev-vdW-DF2, 0.33 (37%) in r²SCAN+rVV10, 0.18 (21%) in optB88-vdW and 0.27 (30%) in RPBE. These are too few for a pass.", "A lower arrangement may exist. A fragment that is no step's reactant has seldom had such a start.", "Of 161 random states and tops on covered faces, a search twice as long from another seed found one lower by over 0.1 eV for 29 (18%), by 1.12 eV at most, and only a higher one for 25. It found one for 1 of the 2 that had none.", "In 14 random cases with no spin in the narrower cells, VASP's r²SCAN+rVV10 gave the saddles' heights over their two ends within 0.008 eV of this program's on average (1.0% of their mean size), and 0.04 eV at worst."], "search": "The learned potential PET-MAD relaxed 68 starts, and then 32 changes to the lowest. Some were set aside, as it broke up (16 starts); two spectators came within bonding distance (7 starts); one of the slab's atoms left its site (3 starts). Another learned potential relaxed the lowest again. DFT relaxed 3 of the proposed structures.", "reaction": "RuF3(g) → RuF3*", "its_energy_eV": {"covered": {"rev-vdW-DF2": -6.73, "r²SCAN+rVV10": -6.73, "optB88-vdW": -6.76, "RPBE": -5.28, "range": "1.48 eV, 23% of their mean size (0.03 eV without RPBE)", "signs": "agree"}}, "in_rev-vdW-DF2": {"bonded": "Ru to 2 Al; F to 1 Al (×3); Ru to a spectator's C", "bonds_to_the_slab_Å": {"Ru1–Al(s)": [2.43, 2.62], "F2–Al(s)": [1.83], "F3–Al(s)": [1.74], "F4–Al(s)": [1.83]}, "own_bonds_Å": {"Ru1–F2": 2.11, "Ru1–F3": 2.36, "Ru1–F4": 2.09}, "bader_charge_e": -2.0, "bader_charges_e": {"Ru1": 0.5, "F2": -0.81, "F3": -0.87, "F4": -0.81}, "work_function_eV": {"the_layer_alone": 4.6, "with_it": 4.77}, "to_the_nearest_spectators_Å": ["Ru1–C(l) 1.82", "F3–C(l) 3.04", "F2–C(l) 3.27"], "structure_Å": "Ru1 0.00 0.00 1.09; F2 1.40 1.58 0.99; F3 -1.17 1.97 1.64; F4 -1.35 -1.60 1.15; Al(s) 1.08 1.14 -0.76; Al(s) -0.98 -1.70 -0.64; Al(s) -2.15 2.72 0.42; C(l) 1.07 -0.94 -0.04; C(l) -3.79 1.76 0.11; C(l) 1.07 4.36 -0.71"}, "notes": ["So that value says nothing of the layer's effect, and isn't given."], "doubts": ["Some of these results are doubtful; see the notes after them."], "notes_on_the_results": {"doubts": ["RuF3*, with the layer, moves an atom of the slab by about 1.42 Å, so it doesn't simply lie on the face as that was cut."]}, "run_times": ["a search for a fragment's layers with the learned potential PET-MAD (98 atoms): 721 s on 16 vCPUs (AMD EPYC).", "anneals by molecular dynamics, and relaxations with a learned potential, and not DFT (92 atoms): 90 s on one shared H100.", "relaxations with a learned potential, and not DFT, 2 runs (92 to 96 atoms): 2 s each on one shared H100.", "rev-vdW-DF2 relaxation of a slab in our DFT code, 8 runs (92 to 96 atoms): 50 to 351 s each on 16 vCPUs (AMD EPYC, Intel Xeon).", "rev-vdW-DF2 single point on a slab in our DFT code, with a search for lower electronic states, 7 runs (92 to 96 atoms): 28 to 530 s each on 16 vCPUs (AMD EPYC, Intel Xeon).", "a search for a fragment's poses with the learned potential PET-MAD (88 atoms): 507 s on 16 vCPUs (Intel Xeon).", "a search for a fragment's poses among spectators with the learned potential PET-MAD (96 atoms): 714 s on 16 vCPUs (Intel Xeon).", "r²SCAN+rVV10 single point on a slab in our DFT code, with a search for lower electronic states, 3 runs (92 to 96 atoms): 157 to 181 s each on 16 vCPUs (AMD EPYC, Intel Xeon).", "optB88-vdW single point on a slab in our DFT code, with a search for lower electronic states, 3 runs (92 to 96 atoms): 43 to 73 s each on 16 vCPUs (AMD EPYC, Intel Xeon).", "RPBE single point on a slab in our DFT code, with a search for lower electronic states, 3 runs (92 to 96 atoms): 51 to 77 s each on 16 vCPUs (Intel Xeon).", "rev-vdW-DF2 force constants of an adsorbate by finite differences in our DFT code (96 atoms): 415 s on 16 vCPUs (Intel Xeon)."]}